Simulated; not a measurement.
{"formula": "Zr2SeS3", "space_group": "C2/m", "property": "point defect", "of": {"defect": "Zr vacancy", "site": ["Zr", "4i", 0.2528, 0, 0.626]}, "method": {"name": "HSE06 supercell at one k-point, with the atoms held where r²SCAN+rVV10 left them after a search in PBEsol, and corrected for its size", "program": "VASP 6.6.1, with our DFT code for the band gap and the permittivities, our DFT code for the step to the valence-band top, and pydefect 0.10.1 for the correction", "known_error": "This sort of defect wasn't checked systematically, but donors' levels deeper than 0.1 eV were 0.3 eV from measured ones on average, and anion vacancies' 0.5 eV. Any check of this hybrid's levels against measurement, here or in the notes, used r²SCAN's step from the supercell's highest filled level to the valence-band top. None was repeated with the hybrid's own step, which is used here. That step is calculated in our DFT code, and is taken to be the same in VASP."}, "notes": ["Charges from +2 to −4 were calculated, in a supercell of 48 atoms whose images lie 9.8 Å apart. There, at one mean-value k-point, away from Γ, VASP relaxed 51 defect structures with PBEsol, and then, with r²SCAN+rVV10, the best at each charge that the defect held. A relaxation stops, often at its first step in the second functional, once it is predicted to gain under 4 meV more in the first or 8 meV in the second, and that gain is counted. One that runs out of steps may have up to 50 meV left. The size correction (after Kumagai and Oba) uses a static permittivity of 5 to 46 by axis. Of two sites it is on the one that is lowest at a charge of −4, by 0.06 eV in PBEsol. Its other charges were started only there, and on another site its levels may differ."], "caution": "Some of these results are doubtful; see the notes after them.", "values": {"host_band_gap_eV": 1.34, "stable_charges": [2, 0, -2, -4], "transition_levels": [{"charges": "+2/0", "above_valence_band_eV": 0.48, "below_conduction_band_eV": 0.86}, {"charges": "0/-2", "above_valence_band_eV": 1.02, "below_conduction_band_eV": 0.32}, {"charges": "-2/-4", "above_valence_band_eV": 1.27, "below_conduction_band_eV": 0.07}]}, "structure": {"cell": {"a": 16.075, "b": 3.707, "c": 12.832, "beta": 130.54}, "sites": [["Zr", "4i", 0.2457, 0, 0.1206], ["Zr", "4i", 0.2528, 0, 0.626], ["Se", "4i", 0.1209, 0, 0.6865], ["S", "4i", 0.1314, 0, 0.1949], ["S", "4i", 0.3677, 0, 0.0549], ["S", "4i", 0.3662, 0, 0.5518]], "relaxed_in": "r²SCAN+rVV10", "starting_structure": "a calculated one from the Alexandria database"}, "ground_state": {"method": "r²SCAN+rVV10", "program": "our DFT code", "energy_above_hull_meV_per_atom": 10, "magnetic_order": "none"}, "notes_on_the_results": {"notes": ["VASP then ran HSE06 on eight of the defect's structures and on the perfect cell, with the atoms held. Those are the states that were stable in r²SCAN or might become so, and the hybrid hasn't tested any other charge. The valence-band top is the perfect cell's highest level, moved by HSE06's own step from its k-point to the true top, and the gap of 1.3 eV is HSE06's by our DFT code. The step from the perfect cell's highest filled level to the valence-band top is 0.12 eV, by two HSE06 runs in our DFT code on r²SCAN+rVV10's structures: the perfect supercell at its one k-point, and the crystal's own cell on a k-mesh. Having only one k-point shifts that level, usually downwards through the exact exchange, and counting the step from it cancels that error.", "A hybrid can put a charge's structures and spins in another order than r²SCAN+rVV10 does, and tends to favour bonds between anions. So any other one that r²SCAN+rVV10 had relaxed was to be repeated too, if by r²SCAN+rVV10's differences of energy it would come within 0.2 eV of being stable in HSE06, or within 0.8 eV where it has more such bonds than r²SCAN+rVV10's choice. None came so near.", "As the Fermi level rises through the gap, the defect's charge goes from +2 to 0, then −2, then −4. (+2/0) lies 0.48 eV above the valence-band top and 0.86 eV below the conduction-band bottom. It takes more than one electron at once (negative U), and there the charge +1 lies 0.73 eV higher. (0/−2) lies 1.02 eV above the valence-band top and 0.32 eV below the conduction-band bottom. It takes more than one electron at once (negative U), and there the charge −1 lies 0.64 eV higher. (−2/−4) lies 1.27 eV above the valence-band top and 0.07 eV below the conduction-band bottom. It takes more than one electron at once (negative U), and there the charge −3 lies 0.30 eV higher.", "Counting from the valence-band top, the study from r²SCAN+rVV10's energies, in the same gap, has (+2/0) unsettled at 0.43 eV; (0/−2) at 0.97 eV; (−2/−4) at 1.13 eV.", "At a charge of −4, its 5 nearest S (at first 2.55 to 2.57 Å away) move about 0.15 Å outwards, and its nearest Se (at first 2.69 Å away) moves about 0.05 Å outwards. At a charge of −2, its 5 nearest S (at first 2.55 to 2.57 Å away) move by up to 0.3 Å outwards and 0.6 Å inwards, and its nearest Se (at first 2.69 Å away) moves about 0.75 Å inwards, and one S and one Se have formed a bond of 2.26 Å. At a charge of 0, one Se atom nearby moves 2.2 Å, into the empty site, and then has 2 S at 2.28 Å. At a charge of +2, one Se atom nearby moves 2.9 Å, into the empty site, and then has 5 S at 2.22 to 2.57 Å.", "At a charge of −2 or above, the vacancy's holes can bond the anions around it in many ways. So further starting structures brought those anions together, or moved one towards the empty site. The most promising new structures, if any, were also relaxed in r²SCAN+rVV10, and count where it finds them clearly lower. A still lower one isn't ruled out. That near the conduction-band bottom, and at so high a charge, (−2/−4) may not lie in the gap at all, given the error of the correction for the cell's size.", "At a charge of +2 it has in effect become Se on Zr's site beside a vacancy of Se. No barrier to that change was calculated, so a plain vacancy may persist, with other levels. Only the nearest neighbours are listed, so longer bonds may be left out.", "The remaining notes are on the crystal's structure and ground state.", "At its size, the gap in r²SCAN+rVV10 is typically 20 to 40% too narrow, by our tests, and can be under half the real one."]}, "run_times": {"this_property": ["Our DFT code, r²SCAN single point, 2 runs (12 atoms): 14 s (36 k-points) and 24 s (135 k-points) on 4 vCPUs (AMD EPYC).", "Our DFT code, r²SCAN single point with band energies, 2 runs (12 atoms, 80 k-points): 9 s (bands at 69 k-points) and 15 s (bands at 157 k-points) on 16 vCPUs (AMD EPYC).", "Our DFT code, HSE06 single point with band energies (12 atoms, 60 k-points, bands at 4 k-points): 2.8 min on 16 vCPUs (AMD EPYC).", "Our DFT code, r²SCAN single point with band energies (12 atoms, 81 k-points, bands at 4 k-points): 12 s on 4 vCPUs (AMD EPYC).", "Our DFT code, r²SCAN DFPT Γ-point phonons, permittivity and Born charges with their ground state (12 atoms, 80 k-points, 320-point k-mesh for the density and further k-points of its own for the field's response): 2.5 min on 16 vCPUs (AMD EPYC).", "pydefect, finite-size charge corrections, 59 runs: 2 to 8 s each on 4 vCPUs (AMD EPYC), summing to 3.1 min.", "Our DFT code, HSE06 single point of the perfect supercell for the step to the valence-band top (48 atoms, 1 k-point): 21 s on 16 vCPUs (Intel Xeon).", "Our DFT code, HSE06 single point with band edges for the step to the valence-band top (12 atoms, 63 k-points): 23 s on 16 vCPUs (Intel Xeon).", "Its runs, timed or not, include those on the perfect crystal, and the semilocal search for the defect's structures."]}}